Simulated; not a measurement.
{"formula": "Cs2SnIBrCl2", "space_group": "I4mm", "property": "effective masses", "method": {"name": "r²SCAN+rVV10 without spin–orbit coupling or phonons, as the bare bands' conductivity masses, averaged over each edge's carriers at 300 K", "program": "The DFT code and BoltzTraP2 26.3.1", "known_error": "In our tests against HSE06 with spin–orbit coupling, r²SCAN's mean masses were 8% off for the electrons of 12 semiconductors and 13% off for the holes of nine, which were mostly too light."}, "notes": ["A carrier's mass is the harmonic mean over directions.", "The distance to the next band is the least at one k-point, among the states within 0.1 eV of the edge.", "Spin–orbit coupling on its heavy atoms can change the masses markedly.", "Values are capped at 50 mₑ. A heavier mass is only rough, and the interpolation's noise can make it far too light.", "Coordinates of k are in the reciprocal axes of the conventional cell.", "The remaining notes are on the crystal's structure and ground state.", "The gap of a halide in r²SCAN+rVV10 is typically 25 to 35% too narrow, by our tests.", "With spin–orbit coupling a gap in r²SCAN+rVV10 is usually too narrow, so it needn't be nearer the real one than the gap without."], "structure": {"cell": {"a": 5.534, "c": 18.399}, "sites": [["Cs", "2a", 0, 0, 0], ["Cs", "2a", 0, 0, 0.2648], ["Sn", "2a", 0, 0, 0.6239], ["I", "2a", 0, 0, 0.7986], ["Br", "2a", 0, 0, 0.4664], ["Cl", "4b", 0, 0.5, 0.1272]], "relaxed_in": "r²SCAN+rVV10", "starting_structure": "a calculated one from the Open Quantum Materials Database"}, "values": {"electron_mass_mₑ": 0.36, "electron_masses_by_direction_mₑ": {"in the ab plane": 0.25, "along c": 3.3}, "electron_density_of_states_mass_mₑ": 0.79, "effective_density_of_conduction_states_at_300_K_per_cm3": 1.8e+19, "conduction_bottom_at": "zone-boundary point k = (0.5, 0.5, 0)", "distance_to_the_next_conduction_band_eV": 0.0, "hole_mass_mₑ": 0.25, "hole_masses_by_direction_mₑ": {"in the ab plane": 0.17, "along c": "over 50"}, "hole_density_of_states_mass_mₑ": 0.82, "effective_density_of_valence_states_at_300_K_per_cm3": 1.9e+19, "valence_top_at": "zone-boundary point k = (0.5, 0.5, 0)", "distance_to_the_next_valence_band_eV": 1.88}, "ground_state": {"method": "r²SCAN+rVV10", "program": "dft", "energy_above_hull_meV_per_atom": 7, "magnetic_order": "none"}, "notes_on_the_results": {"notes": ["Holes, whose edge lies at the zone-boundary point k = (0.5, 0.5, 0): 0.17 mₑ in the ab plane and 5900 along c, with a harmonic mean of 0.25. Their density-of-states mass, with all bands and valleys, is 0.82 mₑ. At the edge's own wavevector, the next band lies 1.98 eV lower. Among the states within 0.1 eV of the edge, that vertical distance falls to about 1.88 eV."]}, "run_times": {"this_property": ["r²SCAN+rVV10 single point with band energies (7 atoms, 32 k-points, bands at 30 k-points): 13 s on 4 vCPUs (Intel Xeon).", "r²SCAN+rVV10 single point with band energies, 5 runs (7 atoms, 32 k-points): from 11 s (bands at 101 k-points) to 28 s (bands at 177 k-points) on 16 vCPUs (Intel Xeon), summing to 88 s.", "BoltzTraP2, band interpolation and Boltzmann transport (7 atoms, 3 bands, 535 irreducible k-points): 10 s on 4 vCPUs (Intel Xeon).", "Together these used 25 vCPU-minutes."]}}